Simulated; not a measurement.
{"material": "amorphous Ge₂₅Sb₂₄Se₃₃Te₁₈", "family": "selector and phase-change alloys", "design": {"base": "Se", "second": "Ge", "second_percent": 25, "third": "Sb", "third_percent": 24, "fourth": "Te", "fourth_percent": 18}, "nominal_atomic_percent": {"Ge": 25.0, "Sb": 24.0, "Se": 33.0, "Te": 18.0}, "method": "One cell of this glass, which learned potentials quenched from the melt and DFT then relaxed. One cell's values scatter about the glass's. The melts were cooled under a load, which was chosen to bring six trial glasses near their measured densities. So fast a quench leaves more disorder than a real glass has, and the composition may really crystallise or unmix. VASP then calculated the cells in r²SCAN+rVV10 at one k-point, without spin. A cell counts as relaxed if no force is over 0.15 eV/Å. A learned potential proposes how the ions follow a strain or a field, and directions in which it slides are pinned. That can leave one cell's modulus a fifth too high. The moduli are Voigt's averages, an upper bound. Neighbours are counted within 0.4 Å of the sum of their covalent radii but not across four-membered rings, and their means are over the atoms. The mean bond length averages each kind of bond's median. The formation energy is from the elements' crystals and molecules, whose runs had their own cutoff and k-meshes, with no correction. The electrons' responses are plain r²SCAN's. The spectrum is of independent electrons on a finer mesh, with the empty bands raised by HSE06's shift. Tauc's line is fitted where α is 100,000 to 400,000 per cm. The index is at 1550 nm, from that spectrum alone. The index leaves out the defects' absorption, below the Tauc gap or under 0.25 eV in r²SCAN. A nearly gapless cell's index can be a fifth from the others'.", "check_against_measurements": {"summary": "Against measurements on chalcogenide films and glasses, this method's mean error, and its root-mean-square error in a change, were: density 3% low and 4% (32 cases, and 1 with no value); Young's modulus 14% low and 20% (32 cases); index 7% high and 11% (18 cases); dielectric constant κ 4% high and 24% (8 cases, and 2 with no value); Tauc gap 22% low and 29% (27 cases). Over amorphous materials of all sorts, they were 1% high and 2% for 50 bond lengths, and 1% high and 13% for 53 coordination numbers. Between like materials the Tauc gap did no better than predicting no change. There were too few cases to judge dielectric constant κ. No formation energy or thermal conductivity was compared.", "properties": {"density": {"bar": "met", "least_change_taken_as_resolved": "10%"}, "Young's modulus": {"bar": "missed, with an error in a change of 20%, against a bar of 13% and 44% for predicting no change", "least_change_taken_as_resolved": "22%"}, "refractive index": {"bar": "missed, with an error in a change of 11%, against a bar of 3.5% and 22% for predicting no change", "least_change_taken_as_resolved": "13%"}, "mean bond length": {"bar": "missed, with an error in a change of 2.7% among films, against a bar of 2% and 22% for predicting no change", "least_change_taken_as_resolved": "4%"}, "mean coordination number": {"bar": "missed, with an error in a change of 13% (15% among films), against a bar of 10% and 69% for predicting no change", "least_change_taken_as_resolved": "17%"}}, "failed": {"Tauc gap, between like materials": "an error in a change of 29%, against a bar of 9% and 24% for predicting no change"}}, "atoms_in_the_cell": {"Ge": 25, "Sb": 24, "Se": 33, "Te": 18}, "density_g_per_cm3": 5.307, "youngs_modulus_gpa": 24.446, "mean_coordination": 2.76, "mean_bond_length_angstrom": 2.66, "formation_energy_ev_per_atom": -0.081, "static_dielectric_constant": 29.788, "refractive_index": 3.884, "tauc_gap_ev": 0.89, "bulk_modulus_gpa": 18.759, "shear_modulus_gpa": 9.528, "electronic_dielectric_constant": 13.032, "hse06_gap_between_levels_at_gamma_ev": 0.97, "failures": [], "structure_from_the_learned_potential": {"cubic_cell_side_angstrom": 14.345, "positions_angstrom": {"Ge": [[12.777, 3.168, 1.316], [10.961, 6.576, 1.244], [3.906, 2.321, 13.753], [11.936, 0.566, 12.044], [7.807, 5.38, 8.696], [0.395, 5.388, 11.899], [3.446, 11.634, 12.643], [10.866, 12.716, 11.907], [3.258, 4.686, 5.139], [6.208, 2.755, 3.587], [2.658, 3.758, 1.245], [4.912, 12.375, 9.497], [5.866, 9.277, 7.706], [6.489, 9.902, 1.582], [13.941, 3.239, 4.854], [9.344, 12.411, 5.895], [3.154, 2.391, 6.114], [12.376, 3.901, 13.182], [7.893, 7.298, 13.415], [5.097, 4.996, 11.847], [0.674, 11.141, 5.489], [11.781, 13.608, 8.664], [12.719, 11.944, 5.158], [11.934, 10.004, 8.646], [1.386, 0.284, 12.771]], "Sb": [[1.006, 11.509, 2.046], [0.758, 9.019, 11.004], [7.797, 10.443, 11.637], [7.817, 3.627, 14.218], [4.539, 11.269, 4.485], [3.377, 7.623, 14.002], [2.049, 6.129, 8.346], [5.611, 13.47, 6.109], [8.298, 13.794, 2.293], [10.77, 10.111, 14.257], [6.791, 4.241, 6.451], [12.406, 11.836, 2.486], [11.494, 6.16, 8.027], [12.309, 9.046, 3.342], [1.664, 10.825, 7.91], [9.996, 2.806, 3.914], [7.709, 0.701, 10.685], [1.261, 1.765, 9.238], [4.916, 6.372, 6.34], [9.477, 3.508, 9.608], [0.825, 9.149, 3.74], [8.697, 5.959, 5.11], [4.048, 2.059, 8.609], [6.325, 7.186, 3.973]], "Se": [[1.772, 2.405, 11.814], [13.419, 11.977, 9.041], [13.243, 7.41, 11.704], [8.349, 4.358, 2.638], [6.042, 5.554, 14.343], [7.665, 1.258, 8.268], [13.562, 0.419, 13.772], [10.543, 2.265, 12.84], [1.761, 12.831, 4.188], [11.101, 10.463, 6.218], [10.951, 5.588, 10.453], [6.95, 3.222, 11.597], [6.199, 9.358, 13.443], [2.907, 0.191, 0.201], [1.772, 9.677, 13.447], [10.489, 5.484, 13.572], [4.214, 4.648, 2.924], [8.063, 0.846, 4.486], [9.447, 11.802, 3.508], [5.366, 13.926, 11.222], [0.888, 1.616, 6.223], [4.078, 10.412, 10.488], [12.297, 1.298, 9.795], [9.834, 8.91, 12.052], [6.747, 11.64, 8.19], [1.667, 12.811, 11.318], [12.545, 11.241, 12.604], [9.044, 7.223, 7.653], [9.864, 12.556, 9.715], [3.511, 13.375, 7.774], [3.588, 9.574, 6.591], [4.126, 4.628, 9.044], [2.46, 7.015, 10.908]], "Te": [[4.011, 8.903, 2.117], [12.065, 5.083, 3.097], [1.28, 5.939, 0.631], [6.983, 9.704, 5.162], [8.7, 12.564, 13.379], [4.14, 0.912, 4.242], [0.864, 5.586, 5.166], [0.003, 4.362, 9.134], [11.613, 14.222, 6.082], [6.633, 6.881, 10.544], [6.126, 1.66, 1.027], [10.9, 3.563, 7.134], [0.717, 2.319, 2.46], [8.919, 8.13, 1.717], [12.911, 8.294, 0.638], [5.707, 12.495, 1.922], [11.372, 1.067, 2.147], [14.159, 8.584, 7.75]]}}, "structure_relaxed_by_dft": {"cubic_cell_side_angstrom": 14.449, "positions_angstrom": {"Ge": [[12.877, 3.282, 1.285], [10.902, 6.604, 1.268], [4.006, 2.25, 13.922], [12.074, 0.6, 12.006], [7.803, 5.522, 8.915], [0.447, 5.437, 12.042], [3.58, 11.625, 12.621], [10.96, 12.844, 12.128], [3.254, 4.66, 5.215], [6.195, 2.844, 3.664], [2.637, 3.734, 1.209], [5.13, 12.277, 9.447], [5.782, 9.199, 7.696], [6.473, 9.916, 1.574], [14.059, 3.159, 4.863], [9.497, 13.316, 5.91], [3.2, 2.385, 6.215], [12.488, 4.025, 13.238], [7.904, 7.449, 13.533], [5.139, 5.012, 12.186], [0.599, 11.422, 5.45], [11.567, 13.841, 8.461], [12.742, 12.201, 5.172], [12.111, 10.278, 8.676], [1.478, 0.223, 12.837]], "Sb": [[0.79, 11.59, 1.97], [0.692, 9.066, 11.064], [7.854, 10.762, 11.737], [7.819, 3.59, 14.249], [4.543, 11.263, 4.502], [3.515, 7.651, 14.158], [2.094, 6.098, 8.494], [5.723, 13.491, 6.07], [8.35, 13.838, 2.368], [10.817, 10.159, 14.333], [6.835, 4.309, 6.662], [12.34, 11.91, 2.531], [11.401, 6.252, 7.963], [12.304, 9.132, 3.412], [1.558, 11.064, 7.918], [10.213, 2.791, 3.917], [8.234, 0.294, 10.521], [1.263, 1.707, 9.366], [4.924, 6.378, 6.342], [9.498, 3.63, 9.835], [0.732, 9.313, 3.809], [8.664, 5.964, 5.097], [4.09, 2.079, 8.729], [6.279, 7.138, 3.925]], "Se": [[1.914, 2.353, 11.894], [13.451, 12.327, 9.043], [13.35, 7.424, 11.867], [8.492, 4.399, 2.757], [6.154, 5.571, 0.135], [7.958, 1.052, 8.191], [13.716, 0.398, 13.746], [10.739, 2.331, 12.902], [1.765, 12.968, 3.994], [11.192, 10.784, 6.343], [11.102, 5.65, 10.436], [6.812, 3.15, 11.837], [6.187, 9.432, 13.591], [2.965, 0.108, 0.212], [1.928, 9.674, 13.484], [10.542, 5.53, 13.649], [4.201, 4.514, 2.982], [8.241, 0.926, 4.584], [9.308, 11.936, 3.817], [5.899, 13.642, 11.226], [0.941, 1.598, 6.287], [4.129, 10.386, 10.435], [12.414, 1.383, 9.81], [9.764, 9.009, 12.144], [6.892, 11.495, 8.07], [1.786, 12.88, 11.351], [12.628, 11.296, 12.731], [8.996, 7.355, 7.801], [9.678, 12.34, 10.136], [3.744, 13.462, 7.818], [3.53, 9.726, 6.586], [4.175, 4.606, 9.256], [2.462, 7.125, 10.933]], "Te": [[3.949, 8.981, 2.198], [12.184, 5.162, 3.089], [1.33, 6.001, 0.676], [6.957, 9.607, 5.16], [8.832, 12.658, 13.731], [4.211, 0.888, 4.325], [0.861, 5.531, 5.115], [0.029, 4.29, 9.234], [12.033, 0.198, 5.779], [6.544, 6.966, 10.727], [6.145, 1.668, 1.166], [10.654, 3.619, 7.237], [0.663, 2.294, 2.396], [8.891, 8.286, 1.784], [12.94, 8.315, 0.71], [5.772, 12.54, 1.902], [11.43, 1.14, 1.963], [14.375, 8.712, 7.84]]}}, "run_times": ["melt and quench on a learned NEP in LAMMPS, and an anneal on PET-MAD-S 1.6, 6 runs (100 atoms): 891 to 1,167 s each on 4 vCPUs (AMD EPYC).", "r²SCAN+rVV10 relaxation in VASP, 6 runs (100 atoms): 556 to 1,281 s each on 16 vCPUs (AMD EPYC, Intel Xeon).", "r²SCAN response to a field in VASP, with no result, 2 runs: 78 to 6,000 s each on 16 vCPUs (AMD EPYC).", "r²SCAN+rVV10 elastic constants in VASP, 6 runs (100 atoms): 780 to 1,326 s each on 16 vCPUs (AMD EPYC, Intel Xeon).", "HSE06 levels in VASP, 4 runs (100 atoms): 158 to 222 s each on 16 vCPUs (AMD EPYC, Intel Xeon).", "r²SCAN optical spectrum in VASP, 4 runs (100 atoms): 405 to 847 s each on 16 vCPUs (AMD EPYC, Intel Xeon).", "r²SCAN response to a field in VASP, 2 runs (100 atoms): 1,886 to 2,434 s each on 16 vCPUs (AMD EPYC, Intel Xeon).", "r²SCAN+rVV10 force constants in VASP, 2 runs (100 atoms): 466 to 699 s each on 16 vCPUs (AMD EPYC)."]}